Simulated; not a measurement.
{"material": "Ti(0001) on HfC(001) (rock salt structure)", "family": "metal films on conducting carbides and nitrides", "design": {"metal": "Ti(0001)", "substrate": "HfC(001)"}, "interface": "Ti(0001) on HfC(001) (rock salt structure)", "metal_structure": "hcp", "model": "A clean film on a clean face, at 0 K. It is strained to a common cell with at least six of its atoms to a layer, and never to a smaller one or a multiple of that, even where the two lattices match, so it usually meets the face at many different sites. The work of adhesion is the work to part them, or twice the metal's surface energy if that is less. The contact angle follows from it by the Young–Dupré equation.", "method": "r²SCAN+rVV10 with PAW at 450 eV, in the DFT code. The learned potential PET-MAD searched for the face's reconstruction and the film's placing, and DFT relaxed the lowest that it found, with the ceramic's lower half held and the film's outer layers rigid. There is no dipole correction. Each material's crystal and surface energy, and an insulator's band edges, were calculated once beforehand, and aren't among this design's timed runs.", "check_against_measurements": {"summary": "The work of adhesion was compared with published wetting, mostly read at second hand (Samsonov 1980, Xiao 1996, Nicholas 1998, Frage 2002, and others). Nearly all is of liquid drops, whose works were divided by 0.78, the median ratio of the liquids' measured tensions to the calculated surface energies. Only six pairs on these crystals were scored, too few for a verdict. Changes between Ag, Cu, Co and Ni on TiN were 0.89 J/m² off, against 1.68 for predicting none. The one change of substrate was 2.7 J/m² off, against a single doubtful angle for Co on ZrN, so the least change is supported only for a change of metal. On TiN and TiC, Ag, Cu, Co and Sn came out 0.5 to 1.2 J/m² too high. Pairs that reacted in the laboratory or were disputed were left out, though some are allowed here, such as Co on TiC. The angle was not scored, and the height is unchecked. Those six are all on the rock salt structure. Two that were found later, Cu on Mo₂C and Ag on Ti₂SnC, were missed by 0.1 and 0.2 J/m². The second was calculated to wet fully, so its value is just twice silver's surface energy. The other structures are unchecked, as are films of Sb, Bi and compounds.", "properties": {"work of adhesion": {"bar": "missed, with an error in a change of 1.30 J/m² where at most 0.45 was allowed, on 4 independent changes where 8 were needed", "least_change_taken_as_resolved": "1.5 J/m²"}}}, "work_of_adhesion_J_per_m2": 3.51, "work_to_part_J_per_m2": 3.51, "work_to_part_before_sides_relax_J_per_m2": 4.7, "work_to_part_by_PET_MAD_J_per_m2": 3.12, "contact_angle_degrees": 63, "metal_surface_energy_J_per_m2": 2.4, "ceramic_surface_energy_mean_of_both_faces_J_per_m2": 2.18, "first_layer_above_highest_ceramic_atom_angstrom": 1.77, "first_layer_to_nearest_ceramic_atom": {"Ti–C": {"least_angstrom": 2.15, "mean_angstrom": 2.32}, "Ti–Hf": {"least_angstrom": 2.68, "mean_angstrom": 2.86}}, "area_angstrom2": 107.2, "film_principal_strains": [0.0001, -0.0376], "angle_as_laid_between_film_shortest_in_plane_bond_and_face_shortest_repeat_degrees": 4.4, "k_mesh": [3, 3, 1], "structure_relaxed_by_PET_MAD": {"cell_angstrom": [[3.274, 9.822, 0.0], [-9.822, 3.274, 0.0], [0.0, 0.0, 27.356]], "elements": ["C", "C", "C", "C", "C", "C", "C", "C", "C", "C", "Hf", "Hf", "Hf", "Hf", "Hf", "Hf", "Hf", "Hf", "Hf", "Hf", "C", "C", "C", "C", "C", "C", "C", "C", "C", "C", "Hf", "Hf", "Hf", "Hf", "Hf", "Hf", "Hf", "Hf", "Hf", "Hf", "C", "C", "C", "C", "C", "C", "C", "C", "C", "C", "Hf", "Hf", "Hf", "Hf", "Hf", "Hf", "Hf", "Hf", "Hf", "Hf", "C", "C", "C", "C", "C", "C", "C", "C", "C", "C", "Hf", "Hf", "Hf", "Hf", "Hf", "Hf", "Hf", "Hf", "Hf", "Hf", "Ti", "Ti", "Ti", "Ti", "Ti", "Ti", "Ti", "Ti", "Ti", "Ti", "Ti", "Ti", "Ti", "Ti", "Ti", "Ti", "Ti", "Ti", "Ti", "Ti", "Ti", "Ti", "Ti", "Ti", "Ti", "Ti", "Ti", "Ti", "Ti", "Ti", "Ti", "Ti", "Ti", "Ti", "Ti", "Ti", "Ti", "Ti", "Ti", "Ti", "Ti", "Ti", "Ti", "Ti", "Ti", "Ti", "Ti", "Ti", "Ti", "Ti", "Ti", "Ti", "Ti", "Ti", "Ti", "Ti", "Ti", "Ti", "Ti", "Ti"], "positions_angstrom": [[-4.911, 4.911, 5.5], [-4.911, 8.185, 5.5], [-4.911, 11.459, 5.5], [-1.637, 4.911, 5.5], [-1.637, 8.185, 5.5], [-1.637, 11.459, 5.5], [-8.185, 4.911, 5.5], [1.637, 4.911, 5.5], [1.637, 8.185, 5.5], [-1.637, 1.636, 5.5], [-6.548, 3.274, 5.581], [-6.548, 6.548, 5.581], [-6.548, 9.822, 5.581], [-3.274, 3.274, 5.581], [-3.274, 6.548, 5.581], [-3.274, 9.822, 5.581], [-0.0, 0.0, 5.581], [0.0, 3.274, 5.581], [0.0, 6.548, 5.581], [-0.0, 9.822, 5.581], [-6.548, 3.274, 7.819], [-6.548, 6.548, 7.819], [-6.548, 9.822, 7.819], [-3.274, 3.274, 7.819], [-3.274, 6.548, 7.819], [-3.274, 9.822, 7.819], [0.0, 0.0, 7.819], [0.0, 3.274, 7.819], [0.0, 6.548, 7.819], [0.0, 9.822, 7.819], [-4.911, 4.911, 7.819], [-4.911, 8.185, 7.819], [-4.911, 11.459, 7.819], [-1.637, 4.911, 7.819], [-1.637, 8.185, 7.819], [-4.911, 1.637, 7.819], [-8.185, 4.911, 7.819], [1.637, 4.911, 7.819], [1.637, 8.185, 7.819], [-1.637, 1.637, 7.819], [-4.902, 4.914, 10.189], [-4.909, 8.166, 10.133], [-4.896, 11.476, 10.114], [-1.64, 4.908, 10.19], [-1.638, 8.156, 10.124], [-4.909, 1.666, 10.136], [-8.173, 4.918, 10.193], [1.612, 4.904, 10.193], [1.623, 8.166, 10.113], [-1.636, 1.656, 10.143], [-6.536, 3.294, 10.061], [-6.552, 6.547, 10.118], [-6.557, 9.82, 10.104], [-3.271, 3.286, 10.07], [-3.273, 6.543, 10.051], [-3.276, 9.83, 10.085], [0.014, 0.006, 10.105], [-0.001, 3.276, 10.083], [-0.01, 6.535, 10.046], [0.003, 9.82, 10.082], [-6.494, 3.342, 13.01], [-6.522, 6.571, 12.831], [-6.519, 9.84, 12.471], [-3.291, 3.307, 13.008], [-3.238, 6.532, 13.064], [-3.246, 9.825, 12.422], [-0.022, -0.03, 12.466], [-0.088, 3.245, 13.032], [-0.04, 6.49, 13.08], [-0.018, 9.809, 12.425], [-4.879, 4.948, 12.415], [-4.916, 8.26, 12.312], [-4.91, 11.449, 12.291], [-1.655, 4.899, 12.422], [-1.641, 8.244, 12.288], [-4.906, 1.585, 12.31], [-8.183, 4.872, 12.418], [-8.177, 8.23, 12.404], [1.648, 8.191, 12.291], [-1.632, 1.544, 12.321], [-6.034, 10.004, 14.59], [-6.931, 12.814, 14.588], [-9.903, 13.027, 14.545], [-12.961, 13.062, 14.541], [-5.884, 15.345, 14.964], [-8.514, 15.78, 14.786], [-11.332, 15.882, 14.782], [-4.226, 12.43, 14.878], [-3.881, 17.325, 14.862], [-6.706, 17.892, 14.831], [-9.797, 18.034, 14.86], [-3.115, 14.815, 14.835], [-5.395, 20.254, 14.879], [-8.182, 20.252, 14.771], [-11.009, 20.408, 14.85], [-4.329, 10.852, 17.122], [-5.613, 13.563, 17.154], [-8.421, 13.803, 16.986], [-11.341, 13.977, 16.993], [-4.145, 15.972, 17.215], [-7.01, 16.24, 17.203], [-9.828, 16.35, 17.197], [-12.637, 16.563, 17.191], [-2.545, 18.367, 17.152], [-5.348, 18.612, 17.164], [-8.244, 18.787, 17.134], [-11.176, 18.96, 17.143], [-7.117, 11.236, 17.104], [-10.009, 11.396, 17.094], [-9.535, 21.35, 17.098], [-5.843, 10.17, 19.543], [-7.152, 12.789, 19.543], [-9.99, 13.008, 19.543], [-12.827, 13.226, 19.543], [-5.624, 15.19, 19.543], [-8.462, 15.408, 19.543], [-11.3, 15.627, 19.543], [-4.315, 12.571, 19.543], [-4.096, 17.591, 19.543], [-6.934, 17.81, 19.543], [-9.772, 18.028, 19.543], [-2.787, 14.972, 19.543], [-5.406, 20.21, 19.543], [-8.244, 20.429, 19.543], [-11.081, 20.647, 19.543], [-4.388, 10.898, 21.856], [-5.697, 13.517, 21.856], [-8.535, 13.735, 21.856], [-11.372, 13.953, 21.856], [-4.169, 15.918, 21.856], [-7.007, 16.136, 21.856], [-9.844, 16.354, 21.856], [-12.682, 16.572, 21.856], [-2.641, 18.319, 21.856], [-5.479, 18.537, 21.856], [-8.316, 18.755, 21.856], [-11.154, 18.974, 21.856], [-7.225, 11.116, 21.856], [-10.063, 11.334, 21.856], [-9.626, 21.374, 21.856]]}, "structure_relaxed_by_DFT": {"cell_angstrom": [[3.274, 9.822, 0.0], [-9.822, 3.274, 0.0], [0.0, 0.0, 27.356]], "elements": ["C", "C", "C", "C", "C", "C", "C", "C", "C", "C", "Hf", "Hf", "Hf", "Hf", "Hf", "Hf", "Hf", "Hf", "Hf", "Hf", "C", "C", "C", "C", "C", "C", "C", "C", "C", "C", "Hf", "Hf", "Hf", "Hf", "Hf", "Hf", "Hf", "Hf", "Hf", "Hf", "C", "C", "C", "C", "C", "C", "C", "C", "C", "C", "Hf", "Hf", "Hf", "Hf", "Hf", "Hf", "Hf", "Hf", "Hf", "Hf", "C", "C", "C", "C", "C", "C", "C", "C", "C", "C", "Hf", "Hf", "Hf", "Hf", "Hf", "Hf", "Hf", "Hf", "Hf", "Hf", "Ti", "Ti", "Ti", "Ti", "Ti", "Ti", "Ti", "Ti", "Ti", "Ti", "Ti", "Ti", "Ti", "Ti", "Ti", "Ti", "Ti", "Ti", "Ti", "Ti", "Ti", "Ti", "Ti", "Ti", "Ti", "Ti", "Ti", "Ti", "Ti", "Ti", "Ti", "Ti", "Ti", "Ti", "Ti", "Ti", "Ti", "Ti", "Ti", "Ti", "Ti", "Ti", "Ti", "Ti", "Ti", "Ti", "Ti", "Ti", "Ti", "Ti", "Ti", "Ti", "Ti", "Ti", "Ti", "Ti", "Ti", "Ti", "Ti", "Ti"], "positions_angstrom": [[-4.911, 4.911, 5.5], [-4.911, 8.185, 5.5], [-4.911, 11.459, 5.5], [-1.637, 4.911, 5.5], [-1.637, 8.185, 5.5], [-1.637, 11.459, 5.5], [-8.185, 4.911, 5.5], [1.637, 4.911, 5.5], [1.637, 8.185, 5.5], [-1.637, 1.636, 5.5], [-6.548, 3.274, 5.581], [-6.548, 6.548, 5.581], [-6.548, 9.822, 5.581], [-3.274, 3.274, 5.581], [-3.274, 6.548, 5.581], [-3.274, 9.822, 5.581], [0.0, 0.0, 5.581], [0.0, 3.274, 5.581], [0.0, 6.548, 5.581], [0.0, 9.822, 5.581], [-6.548, 3.274, 7.819], [-6.548, 6.548, 7.819], [-6.548, 9.822, 7.819], [-3.274, 3.274, 7.819], [-3.274, 6.548, 7.819], [-3.274, 9.822, 7.819], [0.0, 0.0, 7.819], [0.0, 3.274, 7.819], [0.0, 6.548, 7.819], [0.0, 9.822, 7.819], [-4.911, 4.911, 7.819], [-4.911, 8.185, 7.819], [-4.911, 11.459, 7.819], [-1.637, 4.911, 7.819], [-1.637, 8.185, 7.819], [-4.911, 1.637, 7.819], [-8.185, 4.911, 7.819], [1.637, 4.911, 7.819], [1.637, 8.185, 7.819], [-1.637, 1.637, 7.819], [-4.9, 4.911, 10.183], [-4.915, 8.172, 10.132], [-4.904, 11.47, 10.112], [-1.643, 4.911, 10.181], [-1.641, 8.167, 10.117], [-4.911, 1.662, 10.133], [-8.174, 4.913, 10.172], [1.612, 4.908, 10.166], [1.627, 8.174, 10.108], [-1.631, 1.655, 10.143], [-6.544, 3.28, 10.067], [-6.561, 6.544, 10.117], [-6.558, 9.82, 10.097], [-3.275, 3.275, 10.067], [-3.275, 6.549, 10.052], [-3.279, 9.833, 10.091], [0.014, 0.002, 10.103], [-0.002, 3.269, 10.076], [-0.007, 6.542, 10.051], [0.004, 9.818, 10.091], [-6.49, 3.325, 12.972], [-6.54, 6.566, 12.74], [-6.554, 9.825, 12.494], [-3.285, 3.3, 13.0], [-3.251, 6.527, 13.017], [-3.259, 9.83, 12.429], [-0.011, -0.024, 12.475], [-0.088, 3.236, 13.017], [-0.038, 6.49, 13.007], [-0.016, 9.812, 12.428], [-4.89, 4.952, 12.417], [-4.919, 8.24, 12.327], [-4.916, 11.449, 12.319], [-1.656, 4.899, 12.419], [-1.648, 8.234, 12.303], [-4.909, 1.59, 12.336], [-8.191, 4.882, 12.425], [-8.193, 8.217, 12.388], [1.641, 8.189, 12.307], [-1.64, 1.549, 12.344], [-5.979, 9.997, 14.651], [-6.925, 12.79, 14.628], [-9.901, 12.965, 14.576], [-12.937, 13.058, 14.578], [-5.846, 15.398, 15.014], [-8.484, 15.834, 14.793], [-11.306, 15.911, 14.782], [-4.204, 12.428, 14.902], [-3.817, 17.288, 14.824], [-6.678, 17.912, 14.803], [-9.778, 18.042, 14.87], [-3.124, 14.793, 14.819], [-5.377, 20.209, 14.866], [-8.159, 20.266, 14.764], [-10.975, 20.417, 14.888], [-4.271, 10.822, 17.099], [-5.577, 13.536, 17.113], [-8.359, 13.808, 16.923], [-11.3, 13.998, 16.951], [-4.08, 15.975, 17.186], [-7.03, 16.257, 17.21], [-9.787, 16.34, 17.206], [-12.569, 16.563, 17.19], [-2.539, 18.377, 17.132], [-5.296, 18.534, 17.108], [-8.186, 18.827, 17.094], [-11.14, 18.951, 17.103], [-7.063, 11.217, 17.059], [-9.974, 11.39, 17.08], [-9.479, 21.363, 17.094], [-5.84, 10.154, 19.511], [-7.149, 12.773, 19.511], [-9.987, 12.991, 19.511], [-12.824, 13.21, 19.511], [-5.621, 15.174, 19.511], [-8.459, 15.392, 19.511], [-11.296, 15.61, 19.511], [-4.312, 12.555, 19.511], [-4.093, 17.575, 19.511], [-6.931, 17.793, 19.511], [-9.769, 18.012, 19.511], [-2.784, 14.956, 19.511], [-5.403, 20.194, 19.511], [-8.241, 20.412, 19.511], [-11.078, 20.631, 19.511], [-4.384, 10.881, 21.824], [-5.694, 13.5, 21.824], [-8.532, 13.719, 21.824], [-11.369, 13.937, 21.824], [-4.166, 15.902, 21.824], [-7.004, 16.12, 21.824], [-9.841, 16.338, 21.824], [-12.679, 16.556, 21.824], [-2.638, 18.302, 21.824], [-5.476, 18.521, 21.824], [-8.313, 18.739, 21.824], [-11.151, 18.957, 21.824], [-7.222, 11.1, 21.824], [-10.06, 11.318, 21.824], [-9.623, 21.358, 21.824]]}, "notes_on_the_results": {"warnings": ["The ceramic's highest atom, from which the height is taken, is one C that stands 0.58 Å higher than the top of the bare face. It needn't have risen alone."]}, "run_times": ["search of a film's placings with PET-MAD (140 atoms): 89 s on 16 vCPUs (Intel Xeon).", "r²SCAN+rVV10 relaxation of a slab, 5 runs (60 to 140 atoms): 61 to 1,136 s each on 16 vCPUs (AMD EPYC, Intel Xeon)."]}